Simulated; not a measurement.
{"formula": "Gd3Mg3HgGa2", "space_group": "P-62m", "property": "Bader charges", "method": {"name": "r²SCAN, with Bader's analysis of the density", "program": "our DFT code", "known_error": "In our tests on over 100 crystals, our DFT code's and VASP's mean charges of an element differed by 0.01 e in the median, and by about 0.3 e at most, in perchlorates, where our DFT code's match a calculation with all the electrons."}, "notes": ["A Bader charge is not an oxidation state: in a salt it's usually smaller, and in an alloy it also counts how the atoms share the space.", "Our own script averages the atoms' charges, and gives any maximum of the density on a bond between two like atoms of a non-metal or metalloid to those atoms.", "Electrons between the atoms, as in an electride, count as an atom's unless the density has a maximum there.", "The values leave out spin–orbit coupling.", "The remaining notes are on the crystal's structure and ground state.", "r²SCAN can choose the wrong magnetic order in a metal."], "caution": "The crystal's structure or ground state is in some doubt; see the notes after the results.", "values": {"mean_charges_e": {"Gd": 1.34, "Mg": 1.36, "Hg": -3.11, "Ga": -2.49}, "mean_basin_volumes_Å3": {"Gd": 21.1, "Mg": 8.3, "Hg": 46.8, "Ga": 38.0}}, "structure": {"cell": {"a": 7.384, "c": 4.474}, "sites": [["Gd", "3f", 0.4256, 0, 0], ["Mg", "3g", 0.7531, 0, 0.5], ["Hg", "1a", 0, 0, 0], ["Ga", "2d", "1/3", "2/3", 0.5]], "relaxed_in": "r²SCAN", "starting_structure": "a calculated one from the Open Quantum Materials Database"}, "ground_state": {"method": "r²SCAN", "program": "our DFT code", "energy_above_hull_meV_per_atom": 0, "magnetic_order": "antiferromagnetic"}, "notes_on_the_results": {"notes": ["The remaining notes are on the crystal's structure and ground state.", "In its magnetic order, a distortion shifts atoms by up to 0.01 Å, which is averaged out in the structure that is given."]}, "run_times": {"this_property": ["Our DFT code, r²SCAN single point with Bader charges (18 atoms, 210 k-points, spin-polarised): 1.8 min on 16 vCPUs (Intel Xeon)."]}}